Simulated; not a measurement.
{"formula": "SrTiO3", "space_group": "Pm-3m", "property": "the electronic and static permittivities, Born charges and optical vibrations at Γ", "method": {"name": "the dielectric response, starting from the crystal as relaxed in r²SCAN+rVV10", "program": "our DFT code", "run_in": "r²SCAN+rVV10", "as_run": ["Our DFT code calculated the response to a field by perturbation theory in r²SCAN, and the vibrations at Γ from displacements in r²SCAN+rVV10, for the relaxed crystal."], "by_quantity": ["birefringence: r²SCAN, of the electrons alone, at long wavelengths; in size", "electronic permittivity: r²SCAN", "refractive index: r²SCAN, of the electrons alone, at long wavelengths"], "in_general": "Perturbation theory gives the electronic permittivity and, except in most magnets, the Born charges. Where it can't take the ground state's functional, another stands in. Harmonic vibrations give the ions' part. Against measurements, r²SCAN's electronic permittivity was typically 5% off (HSE06's 2%), at worst 31% high or 66% low, and the top frequency 3%. Across 120 crystals, r²SCAN's static permittivity was typically 4% off below 20, and 21% above. Our DFT code gives the electrons' response and force constants. A repeat uses VASP. Our own scripts take slopes where runs give only forces or Berry phases, impose symmetry and sum rules, find the modes, and apply Gonze and Lee's formulas."}, "notes": ["Our DFT code calculated the response to a field by perturbation theory in r²SCAN, and the vibrations at Γ from displacements in r²SCAN+rVV10, for the relaxed crystal."], "caution": "Some of these results are doubtful; see the notes after them.", "structure": {"cell": {"a": 3.897}, "sites": [["Sr", "1a", 0, 0, 0], ["Ti", "1b", 0.5, 0.5, 0.5], ["O", "3c", 0, 0.5, 0.5]], "relaxed_in": "r²SCAN+rVV10", "starting_structure": "a measured one from the Crystallography Open Database"}, "values": {"electronic_permittivity": "5.63 (in r²SCAN)", "static_permittivity": null, "refractive_index": "2.372 (in r²SCAN)", "birefringence": "0 (in r²SCAN)", "lowest_optical_vibration_at_Γ_in_cm⁻¹": -43, "highest_vibration_at_Γ_without_the_longitudinal_shift_in_cm⁻¹": 545, "highest_vibration_at_Γ_with_the_longitudinal_shift_in_cm⁻¹": 785}, "notes_on_the_results": {"notes": ["Electronic permittivity ε∞, with the ions held: 5.63. Well below the gap and above the vibrations, the mean gives a refractive index of 2.372.", "Born charges in e, as means over directions: Sr +2.52, Ti +7.13, O −3.22 (principal values −5.67, −1.99 and −1.99).", "The static permittivity is too unsure to count as a result. A polar vibration, at 43i cm⁻¹, is too near zero to tell whether the crystal would distort, since for such a vibration a real frequency under 55 cm⁻¹ can't be told from an imaginary one. From the electrons and the real vibrations alone, the static permittivity would be 9.27.", "Optical vibrations at Γ, without the longitudinal shift, in cm⁻¹: 43i* (×3), 167* (×3), 250 (×3), 545* (×3). Those marked * are infrared-active. The lowest one's kinetic energy is 69% O and 25% Ti, and the highest one's 100% O. With the field that a long polar wave brings, the highest frequency in any direction is 785 cm⁻¹, and that vibration's kinetic energy is 78% O and 20% Ti."], "on_the_method": {"caveats": ["The static permittivity is too unsure to count as a result. A polar vibration, at 43i cm⁻¹, is too near zero to tell whether the crystal would distort, since for such a vibration a real frequency under 55 cm⁻¹ can't be told from an imaginary one."]}}, "run_times": {"this_calculation": ["Our DFT code, r²SCAN+rVV10 finite-difference Γ-point phonons with their ground state (5 atoms, 256 k-points): 37 s on 4 vCPUs (Intel Xeon).", "Our DFT code, r²SCAN DFPT permittivity and Born charges with their ground state (5 atoms, 256 k-points, 256-point k-mesh for the field's response in a reduced basis): 49 s on 4 vCPUs (Intel Xeon).", "Together these used 5.7 vCPU-minutes."]}}